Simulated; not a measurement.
{"fragment": "cyclo[CH2CHCHCHCHCH]", "formula": "C6H7", "face": "Mo(111)", "about": "Part of a network of reactions for the thermal atomic layer deposition of Mo on itself. The slab was cut from the crystal at rev-vdW-DF2's lattice (a = 3.149 Å), and is 9.7 Å thick, with its lowest 50% of atoms held. In rev-vdW-DF2 its surface energy is 8% above that of the lowest face that was tried, (110). In rev-vdW-DF2's tests of this slab with Cl, CO and an adatom, a finer k-mesh than the energies' moved an energy of adsorption by up to 0.03 eV (1.5%), a wider cell (where the site was the same) by 0.010 eV (0.6%), and more held layers by 0.06 eV (3.7%), where the percentages are of those energies' mean size.", "method": "Plane-wave PAW DFT. rev-vdW-DF2 made the structures and vibrations, from starts that learned potentials proposed, and r²SCAN+rVV10, optB88-vdW and RPBE are single points on those structures. optB88-vdW is close kin to rev-vdW-DF2, so their agreement shows little, and RPBE has no dispersion, so it binds large fragments too weakly. A star marks what is adsorbed. Each fragment is alone in its cell on a clean face, where a film that grows is crowded and rough. Energies are electronic, with no zero-point energy unless they say so. The slab is Mo84, with its lowest 42 atoms held, in a cell of 1.20 nm² by 27.5 Å, with a dipole correction. Its k-mesh is 2×2 shifted for structures and 3×3 shifted for energies, which are extrapolated from a Gaussian smearing of 0.2 eV. Each energy had a search for lower electronic states. rev-vdW-DF2's also tested for a magnet, and the other methods have spin only where it found one. Free molecules and solids were relaxed in rev-vdW-DF2 too, in cells and meshes of their own, and each method has one cutoff for them and the slab. Atoms count as bonded within 1.22 times the sum of their covalent radii plus 0.1 Å, and hollows of different stacking aren't told apart. Wavenumbers are with the slab held still, so by the reduced mass the stretch of a bond to one of its atoms is too low, by up to about half where that atom is much the lighter.", "search": "The learned potential PET-MAD relaxed 112 starts, which were made by docking it at random sites. It then tried 96 changes to the lowest. Another learned potential relaxed 144 more starts. DFT relaxed 5 of the proposed structures.", "known_errors": ["Against 9 binding energies of H, O and small molecules on Ru, Rh and Ir, derived from measurements, the mean absolute error was 0.33 eV (29% of the mean size) in rev-vdW-DF2, 0.49 (43%) in r²SCAN+rVV10, 0.33 (29%) in optB88-vdW and 0.29 (25%) in RPBE. In rev-vdW-DF2, all of them were too strong. RPBE's error is mostly that of NH₃ and two alkanes, which it binds too weakly or not at all. In rev-vdW-DF2, 7 differences between them of over 0.2 eV (0.61 on average) were 25% off, and 100% had the right sign. So rev-vdW-DF2 missed our pass mark (0.2 eV and 25%, with differences under 50% off and 85% right in sign). Trends between faces are barely tested. No measured case had a halogen, a precursor or a large ligand, or was on Mo or a compound.", "A random 75 early fragments were searched again, about three times as hard and from another seed. In rev-vdW-DF2 that found a state over 0.1 eV lower (3% of a mean formation energy) in 6 of them, by at most 0.8 eV. The larger ones among them had had about 50 to 65 starts on PET-MAD, where later ones have 112."], "first_starts_that_became_something_else_on_PET-MAD": {"[CH]1[CH][CH]2[CH][CH]2[CH2]1*": 2, "cyclo[CCH2CHCHCHCH]* + H*": 2, "cyclo[CCHCH2CHCHCH]* + H*": 1, "cyclo[CCHCHCH2CHCH]* + H*": 1}, "formation_energy_eV": {"reaction": "6 CH4(g) → cyclo[CH2CHCHCHCHCH]* + 8.5 H2(g)", "rev-vdW-DF2": 4.45, "r²SCAN+rVV10": 5.05, "optB88-vdW": 4.47, "RPBE": 6.6, "range": "2.15 eV, 42% of their mean size (0.60 eV without RPBE)", "signs": "agree"}, "in_rev-vdW-DF2": {"bonded": "C to 2 Mo; H to 1 Mo; C to 1 Mo (×4)", "bonds_to_the_slab_Å": {"C1–Mo(s)": [2.27, 2.51], "H2–Mo(s)": [2.13], "C3–Mo(s)": [2.44], "C5–Mo(s)": [2.33], "C10–Mo(s)": [2.32], "C12–Mo(s)": [2.44]}, "own_bonds_Å": {"C1–C3": 1.46, "C3–C5": 1.41, "C5–C7": 1.52, "C7–C10": 1.52, "C1–C12": 1.46, "C10–C12": 1.41}, "bader_charge_e": -0.83, "bader_charges_e": {"C1": -0.27, "C3": -0.16, "C5": -0.19, "C7": 0.06, "C10": -0.19, "C12": -0.16}, "work_function_eV": {"clean": 4.27, "with_it": 3.88}, "d_band_centre_of_the_bonded_atoms_when_clean_eV": -0.12, "largest_move_of_a_slab_atom_Å": 0.15, "wavenumbers_cm-1": "109 115 147 192 220 223 316 378 518 532 558 652 668 797 820 822 854 888 922 945 1012 1047 1103 1130 1141 1258 1275 1326 1353 1388 1422 1470 2637 2784 2873 2982 2984 3020 3027", "poses_and_their_eV_above_it_on_the_structures_mesh": [["C to 1 Mo (×3); C to 2 Mo (×2); H to 1 Mo", 0.0], ["C to 2 Mo; H to 1 Mo; C to 1 Mo (×4)", 0.0], ["C to 1 Mo (×5); C to 2 Mo; H to 1 Mo", 0.06], ["C to 1 Mo; C to 2 Mo (×4)", 0.15], ["C to 1 Mo (×3); C to 2 Mo (×2); H to 1 Mo", 0.31]], "structure_Å": "C1 0.00 0.00 1.59; H2 -1.04 0.20 1.97; C3 0.94 1.08 1.87; H4 0.51 2.08 1.96; C5 2.28 0.86 2.21; H6 2.80 1.68 2.73; C7 2.80 -0.54 2.51; H8 3.76 -0.72 1.97; H9 3.06 -0.59 3.58; C10 1.80 -1.64 2.21; H11 1.98 -2.60 2.73; C12 0.47 -1.35 1.87; H13 -0.30 -2.12 1.96; Mo(s) 0.65 -0.12 -0.59; Mo(s) -1.94 0.38 0.05; Mo(s) 2.45 1.83 0.10; Mo(s) 1.60 -2.60 0.11"}, "run_times": ["a search for a fragment's poses with the learned potential PET-MAD (97 atoms): 463 s on 16 vCPUs (AMD EPYC).", "relaxations with a learned potential, and not DFT (97 atoms): 17 s on one shared H100.", "rev-vdW-DF2 relaxation of a slab, 6 runs (84 to 97 atoms): 71 to 348 s each on 16 vCPUs (AMD EPYC, Intel Xeon).", "rev-vdW-DF2 single point on a slab, with a search for lower electronic states, 4 runs (84 to 97 atoms): 73 to 793 s each on 16 vCPUs (AMD EPYC, Intel Xeon).", "r²SCAN+rVV10 single point on a slab, with a search for lower electronic states, 2 runs (84 to 97 atoms): 220 to 250 s each on 16 vCPUs (AMD EPYC).", "optB88-vdW single point on a slab, with a search for lower electronic states, 2 runs (84 to 97 atoms): 70 to 231 s each on 16 vCPUs (AMD EPYC, Intel Xeon).", "RPBE single point on a slab, with a search for lower electronic states, 2 runs (84 to 97 atoms): 80 to 117 s each on 16 vCPUs (AMD EPYC).", "rev-vdW-DF2 force constants of an adsorbate by finite differences in the DFT code, 3 runs (97 atoms): 587 to 950 s each on 16 vCPUs (AMD EPYC)."]}